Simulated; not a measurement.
{"formula": "NiSi", "space_group": "Pmmn", "property": "dilute substitutional solute", "of": {"solute": "In"}, "method": {"name": "r²SCAN supercell, relaxed in a fixed cell and corrected for its strain", "program": "dft", "known_error": "In pure non-magnetic metals, plain r²SCAN missed 22 measured heats of solution by 0.13 eV on average and up to 0.5, 32 changes of volume by 0.6 Å³ and up to 3.8, with transition metals' the worst, and 18 bindings with a vacancy by 0.07 eV and up to 0.2, and all three heats at saturation were 0.3 to 0.7 eV too high; no compound was checked."}, "notes": ["One atom of In took the place of one of Si or Ni in a supercell of 64 atoms that repeats every 9.3 Å, and the atoms were relaxed in the fixed cell. Each of two unlike sites was calculated.", "The remaining notes are on the crystal's structure and ground state.", "The measured crystal that matches it was made under high pressure, and may be only metastable at normal pressure.", "A real form can lie above another if it is made at high pressure or temperature. DFT can also misrank two forms, as r²SCAN puts rutile above anatase, and hcp Co above bcc."], "structure": {"origin_choice": 2, "cell": {"a": 2.963, "b": 3.272, "c": 4.669}, "sites": [["Ni", "2a", 0.25, 0.25, 0.1569], ["Si", "2a", 0.25, 0.25, 0.6566]], "relaxed_in": "r²SCAN", "starting_structure": "a measured one from the Crystallography Open Database"}, "values": {"replaces": "Si", "heat_of_solution_from_its_element_eV": 1.4, "chemical_potential_of_the_replaced_atom_for_that_heat_from_its_element_eV": -0.16, "heat_of_solution_at_saturation_eV": 1.4, "change_of_volume_Å3_per_solute_atom": 9.6}, "ground_state": {"method": "r²SCAN", "program": "dft", "energy_above_hull_meV_per_atom": 61, "magnetic_order": "none"}, "notes_on_the_results": {"notes": ["Its heat of solution on Si is 1.40 eV, counted from tetragonal In (space group I4/mmm). By these energies the host lies above a mixture of other phases, and so can't grow in equilibrium. The conditions that those would set stand in for its growth, with a chemical potential, counted from the element at 0 K, of −0.16 eV for Si. The heat would be 3.78 eV on Ni. None of the compounds of In that were calculated would form first in that growth, so the heat at saturation is the same. The higher the heat at saturation, the less dissolves. The host lies 33 meV per atom above its competing phases of other formulas, and is taken as level with them for the chemical potentials, which is a convention: setting them by the host and some of those phases could move a heat by many times that much.", "With the In on Si, relaxing moves the nearest atoms: 6 Ni by 0.15 Å outwards on average; 4 Si by 0.04 Å outwards. The In ends 0.06 Å off the site, and as nearest neighbours has 6 Ni at 2.41 to 2.52 Å and 4 Si at 2.72 Å. By the cell's stress and the host's bulk modulus, each atom of In would swell the crystal by 9.6 Å³, or 85% of a mean atom's volume. For the fixed cell's strain, 0.05 eV has been taken off its energy there. For a large misfit, larger cells changed the heats by up to 0.2 eV in our three tests, and may change them by more. This state has no moments, and no run started with one on the solute.", "On Ni the In would change the volume by +15.2 Å³, and has 6 Si at 2.46 to 2.65 Å and 4 Ni at 2.62 Å.", "No site between the atoms was calculated. Each cell was relaxed again after the In had been pushed 0.3 Å off its place, so that no symmetry could hold it. That gained no more than 0.02 eV. A lower form may still have been missed. Zero-point motion and the entropy of vibrations are left out.", "The remaining notes are on the crystal's structure and ground state.", "The crystal lies 61 meV per atom above another structure of this formula, a measured one (COD 2300558) in space group Pnma."]}, "run_times": {"this_property": ["Choice of a supercell: 4 s on 16 vCPUs (AMD EPYC).", "r²SCAN single point, 3 runs (4 atoms, 3,456 k-points): 23 to 38 s each on 4 vCPUs, summing to 86 s.", "r²SCAN single point, 4 runs (64 atoms): from 32 s (3×3×3 k-mesh, spin-polarised) to 4.3 min (6×6×6 k-mesh) on 16 vCPUs, summing to 9.2 min.", "r²SCAN relaxation in a fixed cell, 6 runs (64 atoms, 3×3×3 k-mesh): from 23 s (6 steps) to 3.0 min (5 steps) on 16 vCPUs, summing to 8.3 min.", "Together these used 4.8 vCPU-hours.", "Its runs, timed or not, include those on the perfect crystal, but not any shared ones behind its elements' energies and its competing phases."]}}